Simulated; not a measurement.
{"formula": "Rb2Hg3Cl8", "space_group": "C2/m", "property": "spin–orbit splittings at the band edges", "method": {"name": "r²SCAN with spin–orbit coupling", "program": "dft", "known_error": "In our tests on 11 semiconductors with no atom heavier than tellurium, r²SCAN's split-off energies were typically 5% under the measured ones (in Carrier and Wei, arXiv:cond-mat/0403409), while its gaps are usually too narrow, and its spin splittings have had only one test against measurement (Sakano et al., arXiv:1205.3005)."}, "notes": ["The bands, and so the gap, were made self-consistent with spin–orbit coupling, with no atom moved.", "The crystal has an inversion, which with time reversal keeps every level twofold, so no band's spins are split.", "Coordinates of k are in the reciprocal axes of the conventional cell.", "The remaining notes are on the crystal's structure and ground state.", "The gap of a halide in r²SCAN+rVV10 is typically 25 to 35% too narrow, by our tests."], "caution": "The crystal's structure or ground state is in some doubt; see the notes after the results.", "structure": {"cell": {"a": 14.869, "b": 10.241, "c": 5.539, "beta": 106.45}, "sites": [["Rb", "4i", 0.2665, 0, 0.9914], ["Hg", "2a", 0, 0, 0], ["Hg", "4h", 0, 0.304, 0.5], ["Cl", "4i", 0.1157, 0, 0.387], ["Cl", "4i", 0.3934, 0, 0.596], ["Cl", "8j", 0.1069, 0.2357, 0.8928]], "relaxed_in": "r²SCAN+rVV10", "starting_structure": "a calculated one from the Open Quantum Materials Database"}, "values": {"r²SCAN_gap_without_the_coupling_eV": 3.3, "r²SCAN_gap_with_the_coupling_eV": 3.28, "valence_top_at": "zone-boundary point k = (0, 0, 0.5)", "conduction_bottom_at": "Γ", "valence_spin_splitting_meV": 0, "valence_spin_splitting_coefficient_α_eV_Å": 0, "conduction_spin_splitting_meV": 0, "conduction_spin_splitting_coefficient_α_eV_Å": 0}, "ground_state": {"method": "r²SCAN+rVV10", "program": "dft", "energy_above_hull_meV_per_atom": 43, "magnetic_order": "none"}, "notes_on_the_results": {"notes": ["Without the coupling, neither edge is a threefold level that lies clear of the other bands, so no split-off energy is given.", "The remaining notes are on the crystal's structure and ground state.", "The crystal's relaxation moved far from the starting structure."]}, "run_times": {"this_property": ["r²SCAN single point, 2 runs (13 atoms): 17 s (30 k-points) and 42 s (96 k-points) on 4 vCPUs (Intel Xeon).", "r²SCAN single point with band energies, 2 runs (13 atoms, 30 k-points): 5 s (bands at 35 k-points) and 13 s (bands at 76 k-points) on 16 vCPUs (AMD EPYC).", "r²SCAN single point with band energies (13 atoms, 30 k-points, bands at 9 k-points): 19 s on 4 vCPUs (Intel Xeon).", "r²SCAN+SOC single point with band energies (13 atoms, 30 k-points, with a search for the band edges over many further k-points): 21 s on 16 vCPUs (Intel Xeon).", "Together these used 16 vCPU-minutes."]}}